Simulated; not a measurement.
{"formula": "ScNiGa2", "space_group": "Cmcm", "property": "vacancy", "of": {"defect": "Ga vacancy", "charge": 0}, "method": {"name": "r²SCAN supercell, relaxed in a fixed cell", "program": "dft", "known_error": "In 25 pure metals the vacancy's energy was 0.3 eV from the measured one on average and up to 1.1 eV off; no alloy or metallic compound was checked, and of magnetic compounds only two oxides, whose O vacancies were 0.3 and 0.9 eV too high."}, "notes": ["It is in a supercell of 48 atoms that repeats every 9.5 Å.", "In the compound the chemical potential of Ga is at most its element's, and wherever it is lower, the vacancy costs less by as much."], "values": {"formation_energy_with_its_atom_put_in_its_element_eV": 2.53, "the_same_with_no_atom_moved_eV": 2.63, "element_as": "α-Ga (space group Cmce)", "change_of_net_moment_muB": 0.0}, "structure": {"cell": {"a": 4.007, "b": 9.518, "c": 6.415}, "sites": [["Sc", "4c", 0, 0.0749, 0.25], ["Ni", "4c", 0, 0.7931, 0.25], ["Ga", "8f", 0, 0.3619, 0.0504]], "relaxed_in": "r²SCAN", "starting_structure": "a measured one from the Crystallography Open Database"}, "ground_state": {"method": "r²SCAN", "program": "dft", "energy_above_hull_meV_per_atom": 0, "magnetic_order": "none"}, "notes_on_the_results": {"notes": ["Relaxing moves the nearest atoms: 3 Ni by 0.01 Å outwards on average; 2 Ga by between 0.11 Å inwards and 0.02 Å outwards; 2 Sc by 0.10 Å inwards.", "A learned potential (PET-OMat) gave DFT its first guess, and found no other low minimum by pushing the atoms around this vacancy."]}, "run_times": {"this_property": ["The learned potential PET-OMat, relaxations of a supercell with a vacancy (47 atoms, 1 defect position): 26 s on 16 vCPUs (Intel Xeon).", "r²SCAN relaxation in a fixed cell, 2 runs (3×3×3 k-mesh): 48 s (47 atoms, 5 steps) and 49 s (48 atoms, 4 steps) on 16 vCPUs.", "r²SCAN single point, 3 runs (47 atoms): from 73 s (3×3×3 k-mesh, spin-polarised) to 2.9 min (6×6×6 k-mesh) on 16 vCPUs (AMD EPYC), summing to 5.4 min.", "r²SCAN single point, 3 runs: from 12 s (8 atoms, 162 k-points) to 48 s (47 atoms, 3×3×3 k-mesh) on 4 vCPUs, summing to 79 s.", "Together these used 2.1 vCPU-hours.", "Its runs, timed or not, include those on the perfect crystal, but not any shared ones behind its element's energy."]}}